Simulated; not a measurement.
{"formula": "Ni4GeSi3", "space_group": "P2_1/m", "property": "dilute substitutional solute", "of": {"solute": "B", "on_the_site_of": "Si"}, "method": {"name": "r²SCAN supercell, relaxed in a fixed cell and corrected for its strain", "program": "dft", "known_error": "In pure non-magnetic metals, plain r²SCAN missed 22 measured heats of solution by 0.13 eV on average and up to 0.5, 32 changes of volume by 0.6 Å³ and up to 3.8, with transition metals' the worst, and 18 bindings with a vacancy by 0.07 eV and up to 0.2, and all three heats at saturation were 0.3 to 0.7 eV too high; no compound was checked."}, "notes": ["One atom of B took the place of one of Si in a supercell of 96 atoms that repeats every 10.4 Å, and the atoms were relaxed in the fixed cell. Each of three unlike sites was calculated.", "No site between the atoms was calculated, and B usually prefers one in a metal. Each relaxation kept its starting symmetry, so a lower form with less would have been missed. Zero-point motion and the entropy of vibrations are left out.", "An element's sites are numbered in the order in which the structure lists them."], "structure": {"cell": {"a": 5.175, "b": 3.358, "c": 11.275, "beta": 90.07}, "sites": [["Ni", "2e", 0.0057, 0.25, 0.0925], ["Ni", "2e", 0.0125, 0.25, 0.592], ["Ni", "2e", 0.4964, 0.25, 0.6533], ["Ni", "2e", 0.5126, 0.25, 0.1521], ["Ge", "2e", 0.1838, 0.25, 0.2921], ["Si", "2e", 0.183, 0.25, 0.7939], ["Si", "2e", 0.6801, 0.25, 0.9586], ["Si", "2e", 0.6818, 0.25, 0.4604]], "relaxed_in": "r²SCAN", "starting_structure": "an ordered model of a disordered alloy, made by putting other elements into a structure from the Materials Project or the Crystallography Open Database and relaxing it with the learned potential PET-OMat"}, "values": {"replaces": "Si", "site": ["Si", "2e", 0.6818, 0.25, 0.4604], "heat_of_solution_from_its_element_eV": 1.1, "chemical_potential_of_the_replaced_atom_for_that_heat_from_its_element_eV": -0.31, "heat_of_solution_at_saturation_eV": 1.12, "change_of_volume_Å3_per_solute_atom": -6.6}, "ground_state": {"method": "r²SCAN", "program": "dft", "energy_above_hull_meV_per_atom": 23, "magnetic_order": "none"}, "notes_on_the_results": {"notes": ["Its heat of solution on Si3 is 1.10 eV, counted from α-rhombohedral B (space group R-3m). That is for the growth of the host that favours the solute most, with a chemical potential, counted from the element at 0 K, of −0.31 eV for Si, in equilibrium with elemental Ge and solid Ni₂Si from the Materials Project. It would be 1.13 eV on Si2 and 1.14 eV on Si1. At saturation the heat on Si3 is 1.12 eV, with chemical potentials, counted from the elements at 0 K, of −0.02 eV for B and −0.31 eV for Si, in equilibrium with elemental Ge, solid Ni₂Si from the Materials Project and solid GeB₃ (structure by analogy). That heat depends on how stable solid GeB₃ really is, for which only a predicted structure was used. The higher that is, the less dissolves there. The other elements' sites weren't calculated, and may be cheaper. The host lies 23 meV per atom above its competing phases, which set the chemical potentials. Its own atoms' are on average that much higher, and one element's may be several times that, which would shift the heats.", "Relaxing moves the nearest atoms: 6 Ni by 0.03 to 0.22 Å inwards; 2 Si by 0.04 Å inwards on average. By the cell's stress and the host's bulk modulus, each atom of B would shrink the crystal by 6.6 Å³, or 54% of a mean atom's volume. For the fixed cell's strain, 0.01 eV has been taken off its energy there. No moment was put on the solute."]}, "run_times": {"this_property": ["Choice of a supercell: 2 s on 16 vCPUs (Intel Xeon).", "r²SCAN single point, 9 runs: from 26 s (16 atoms, 864 k-points) to 10 min (96 atoms, 144 k-points) on 16 vCPUs (AMD EPYC), summing to 42 min.", "r²SCAN relaxation in a fixed cell, 6 runs (96 atoms, 3×3×3 k-mesh): from 2.5 min (5 steps) to 4.8 min (6 steps) on 16 vCPUs (AMD EPYC), summing to 23 min.", "Together these used 17 vCPU-hours.", "Its runs, timed or not, include those on the perfect crystal, but not any shared ones behind its elements' energies and its competing phases."]}}